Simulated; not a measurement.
{"formula": "Ca3Al2Si3O12", "space_group": "Ia-3d", "property": "the elastic constants, and the bulk, shear and Young's moduli", "method": {"name": "small strains, starting from the crystal as relaxed in BLYP", "program": "our DFT code", "run_in": "BLYP", "as_run": ["Our DFT code strained the relaxed crystal, in BLYP."], "in_general": "The cell is strained slightly along each independent direction, its atoms are relaxed, and the elastic constants are read from the stresses, in the ground state's own method and magnetic order. The moduli are Hill's means for a dense polycrystal at 0 K. They say how a perfect crystal gives at first, and nothing of when it yields or breaks. Our DFT code, VASP or ABINIT gives the forces and stresses, and our own scripts fit the constants to them. Outside our DFT code they also relax the atoms, and they correct VASP's stress for its cutoff."}, "notes": ["Our DFT code strained the relaxed crystal, in BLYP."], "structure": {"cell": {"a": 12.045}, "sites": [["Ca", "24c", 0.125, 0, 0.25], ["Al", "16a", 0, 0, 0], ["Si", "24d", 0.375, 0, 0.25], ["O", "96h", 0.0381, 0.044, 0.6516]], "relaxed_in": "BLYP", "starting_structure": "a measured one from the Crystallography Open Database"}, "values": {"bulk_modulus_in_GPa": 147, "shear_modulus_in_GPa": 95, "Young's_modulus_in_GPa": 234}, "notes_on_the_results": {"notes": ["Elastic constants in GPa (atoms relaxed under strains of about 1%): C₁₁ = 277, C₁₂ = 82.0, C₄₄ = 92.8.", "A polycrystal, by Hill's mean: bulk modulus 147 GPa, shear modulus 94.7 GPa, Young's modulus 234 GPa, Poisson's ratio 0.23."]}, "run_times": {"this_calculation": ["Our DFT code, BLYP relaxation in a fixed cell for the elastic constants, 3 runs (80 atoms, 3×3×3 k-mesh): from 17 s (3 steps) to 44 s (5 steps) on 16 vCPUs, summing to 1.8 min."]}}